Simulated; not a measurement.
{"formula": "ZrGeAs", "space_group": "P4/nmm", "property": "plasma frequency and Fermi velocity", "method": {"name": "r²SCAN", "program": "The DFT code and BoltzTraP2 26.3.1", "known_error": "In our tests on 28 metals, its plasma frequencies missed the measured ones by 13% in the median and were mostly too high, most of all in the magnets Fe and FeSn, at 1.7 and 2.6 times the measured."}, "notes": ["BoltzTraP2 interpolated the bands from 440 irreducible k-points. The sums over the Fermi surface are at 300 K, without spin–orbit coupling. The plasma frequency is Drude's, unscreened. All electrons are taken to have one mean free path λ, which isn't calculated. Correlations that make electrons heavier are left out."], "caution": "The crystal's structure or ground state is in some doubt; see the notes after the results.", "values": {"plasma_frequency_eV": 5.1, "rms_fermi_velocity_1e5_m_per_s": 7.95, "resistivity_times_mean_free_path_1e-16_ohm_m2": 16.0, "lowest_plasma_frequency_eV": 2.35, "highest_plasma_frequency_eV": 6.03, "resistivity_times_mean_free_path_along_best_axis_1e-16_ohm_m2": 11.7, "resistivity_times_mean_free_path_along_worst_axis_1e-16_ohm_m2": 60.1}, "structure": {"origin_choice": 2, "cell": {"a": 3.687, "c": 8.354}, "sites": [["Zr", "2c", 0.25, 0.25, 0.2704], ["Ge", "2a", 0.75, 0.25, 0], ["As", "2c", 0.25, 0.25, 0.6181]], "relaxed_in": "r²SCAN", "starting_structure": "a calculated one from the Alexandria database"}, "ground_state": {"method": "r²SCAN", "program": "dft", "energy_above_hull_meV_per_atom": 73, "magnetic_order": "none"}, "notes_on_the_results": {"notes": ["The plasma frequency is 6.03 eV in the ab plane and 2.35 along c, with a root mean square of 5.10. On their own k-mesh, these sums have 0.30 states per eV and atom at the Fermi level.", "The resistivity times λ is 11.7 × 10⁻¹⁶ Ω m² in the ab plane and 60.1 along c, with a harmonic mean of 16.0.", "The remaining notes are on the crystal's structure and ground state.", "Learned potentials relaxed some other structures of this formula and put them higher, and DFT didn't calculate them, so one may still be lower."]}, "run_times": {"this_property": ["r²SCAN single point with band energies, 2 runs (6 atoms, 384 k-points): 14 s (bands at 180 k-points) and 22 s (bands at 75 k-points) on 4 vCPUs (Intel Xeon).", "r²SCAN single point with band energies, 3 runs (6 atoms, 384 k-points): from 5 s (bands at 320 k-points) to 10 s (bands at 440 k-points) on 16 vCPUs, summing to 22 s.", "BoltzTraP2, band interpolation and Boltzmann transport, 3 runs (6 atoms, 4 bands): from 5 s (75 irreducible k-points) to 5 s (440 irreducible k-points) on 4 vCPUs (AMD EPYC), summing to 15 s.", "Together these used 9.3 vCPU-minutes."]}}